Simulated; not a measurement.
{"formula": "Si2ON2", "space_group": "Cmc2_1", "property": "point defect", "of": {"defect": "Hf on Si's site"}, "method": {"name": "DD-RSH-CAM supercell at one k-point, with the atoms relaxed from where r²SCAN left them after a search in PBEsol, and corrected for its size, with r²SCAN's changes of energy in a larger supercell of 160 atoms", "program": "VASP 6.6.1, with our DFT code for the band gap and the permittivities, and pydefect 0.10.1 for the correction", "known_error": "Only four levels of V to Ni in semiconductors were checked, which were 0.5 eV from measured ones on average and up to 1.2; those tests had no larger supercell, no relaxation in the hybrid and no 4d or 5d guest. This method failed a later check on impurities of many sorts, though it would have passed without the cases in Ge. It missed 6 of 24 measured levels, and we allowed at most a fifth. With each missed one put at a band edge, it was off by 19% of the gap on average, and a guess of mid-gap by 28%. That leaves out 82 more, which it hadn't settled or hadn't been run for. Of the 17 in hosts other than Ge it missed 3, and was off by 14%, against that guess's 25%."}, "notes": ["Charges from +2 to −4 were calculated, in a supercell of 80 atoms whose images lie 10.5 Å apart. There, at one mean-value k-point, away from Γ, VASP relaxed 48 defect structures with PBEsol, and then, with r²SCAN, the best at each charge that the defect held. A relaxation stops, often at its first step in the second functional, once it is predicted to gain under 4 meV more in the first or 8 meV in the second, and that gain is counted. One that runs out of steps may have up to 50 meV left. The size correction (after Kumagai and Oba) uses a static permittivity of 5.3 to 6.4 by axis.", "Each charge's spin was chosen at a k-point that splits degenerate levels, and in PBEsol unless another came close there, so a higher one may be the true one. An electron that might trap itself beside it wasn't sought. Only the nearest neighbours are listed, so longer bonds may be left out.", "Spin–orbit coupling is left out, though it is strong in the 5d shell of Hf, so any level or spin that involves that shell is less sure.", "The remaining notes are on the crystal's structure and ground state.", "The gap in r²SCAN is typically 20 to 30% too narrow, by our tests."], "caution": "Some of these results are doubtful; see the notes after them.", "structure": {"cell": {"a": 8.885, "b": 5.501, "c": 4.856}, "sites": [["Si", "8b", 0.1768, 0.1506, 0], ["O", "4a", 0, 0.2108, 0.0513], ["N", "8b", 0.2183, 0.1241, 0.6552]], "relaxed_in": "r²SCAN", "starting_structure": "a measured one from the Crystallography Open Database"}, "values": {"host_band_gap_eV": 8.13, "stable_charges": [1, 0, -2, -3], "transition_levels": [{"charges": "+1/0", "above_valence_band_eV": 0.97, "below_conduction_band_eV": 7.16}, {"charges": "0/-2", "above_valence_band_eV": 6.71, "below_conduction_band_eV": 1.42}, {"charges": "-2/-3", "above_valence_band_eV": 8.11, "below_conduction_band_eV": 0.02}]}, "ground_state": {"method": "r²SCAN", "program": "our DFT code", "energy_above_hull_meV_per_atom": 0, "magnetic_order": "none"}, "notes_on_the_results": {"notes": ["VASP then relaxed the perfect cell and eight of the defect's structures in DD-RSH-CAM, on the same lattice. The perfect cell's atoms moved by up to 0.10 Å, which gained 0.27 eV, and the defect's structures were given the same moves beforehand. The valence-band top is the perfect cell's highest level, moved by r²SCAN's step from its k-point to the true top. The gap of 8.13 eV is DD-RSH-CAM's by our DFT code on r²SCAN's structure, less the 0.11 eV by which relaxing narrowed it at the cell's k-point. DD-RSH-CAM's share of exact exchange falls from 100% at short range to 31% at long range, which is the inverse of the crystal's electronic permittivity, and is half way between at 0.3 Å.", "With r²SCAN, VASP also relaxed the states that are stable or nearly so in a larger supercell, of 160 atoms whose images lie 13.2 Å apart, and corrected them likewise. That changed their energies by −0.04 eV at +1, −0.08 eV at 0, −0.07 eV at −1 and −0.06 eV at −2. DD-RSH-CAM wasn't run in that cell, and its energies at those charges are given the same changes.", "As the Fermi level rises through the gap, the defect's charge goes from +1 to 0, then −2, then −3. (+1/0) lies 0.97 eV above the valence-band top and 7.16 eV below the conduction-band bottom. (0/−2) lies 6.71 eV above the valence-band top and 1.42 eV below the conduction-band bottom. It takes more than one electron at once (negative U), and there the charge −1 lies 0.44 eV higher. (−2/−3) lies 8.11 eV above the valence-band top and 0.02 eV below the conduction-band bottom.", "Counting from the valence-band top, the study from r²SCAN's energies, in HSE06's gap of 6.6 eV, has (+1/0) at 0.49 eV; (0/−2) at 5.48 eV. That puts (+1/0) 6.11 eV and (0/−2) 1.13 eV below HSE06's conduction-band bottom. That study's energy at a charge of +1 isn't plain r²SCAN's, whose self-interaction tends to spread a carrier. The trapped hole's energy is taken from its orbital, as calculated in the same structure without that carrier.", "At a charge of 0, it has 1 O at 1.88 Å and 3 N at 1.98 Å, where Si had 1 O at 1.61 Å and 3 N at 1.72 Å. At a charge of +1, with one unpaired electron and 74% of the atoms' spin on one N, it has 1 O at 1.93 Å and 3 N at 1.96 to 1.99 Å, where Si had 1 O at 1.61 Å and 3 N at 1.72 Å. At a charge of −2, it has 1 O at 1.91 Å and 3 N at 2.04 to 2.15 Å, where Si had 1 O at 1.61 Å and 3 N at 1.72 Å, and lies 0.5 Å off the site, and one N atom has moved 1.9 Å off its site. At a charge of −3, with one unpaired electron and 75% of the atoms' spin on one Hf, it has 1 O at 1.98 Å and 3 N at 2.08 to 2.15 Å, where Si had 1 O at 1.61 Å and 3 N at 1.72 Å, and lies 0.5 Å off the site, and one N atom has moved 1.9 Å off its site.", "At a charge of −4 it can rearrange, but the best such structure that was found misses being stable by 0.34 eV where it comes nearest: it has 1 O at 1.97 Å and 3 N at 2.12 to 2.41 Å, where Si had 1 O at 1.61 Å and 3 N at 1.72 Å, and lies 0.5 Å off the site, and one N atom has moved 1.9 Å away from the defect's site.", "The defect's own relaxation in DD-RSH-CAM gained 0.10 eV at +2, 0.04 eV at +1, 0.03 eV at 0, 0.03 eV at −1, 0.08 eV at −2, 0.10 eV at −3 and 0.15 eV at −4. With self-interaction taken out, the study in r²SCAN traps a hole 0.49 eV from the valence-band top, at a charge of +1. Methods can differ by half an eV or more on such a carrier, even on one structure.", "The following capture's numbers are only for information, and aren't settled, since one of its two states isn't counted as stable. At a charge of −2 the defect can capture a hole from the valence-band top, which frees 6.28 eV. The atoms then rearrange, by 12.1 amu^½ Å in mass-weighted distance, and give 3.24 eV to phonons, so the emission peaks at 3.03 eV. Of that relaxation, 0.21 eV is the correction for the cell's size, mostly for the ions' polarisation beyond it. The motion and its forces are only those within the cell. An atom moves by 1.5 Å or more, so that distance is too long if a like site lies nearer. By the forces that set off that motion, the phonons' mean energy is 46 meV, and so the Huang–Rhys factor is 70. That makes the band 0.91 eV wide at half its height in the cold, and 1.08 eV at 300 K. The two states' parabolas cross 0.71 eV up, which is the classical barrier to capture without light. Any error in DD-RSH-CAM's gap passes into these energies. This capture is at the level (−1/−2), 6.28 eV above the valence-band top and 1.86 eV below the conduction-band bottom. That isn't among the levels above, since the state at a charge of −1 misses being stable by 0.44 eV where it comes nearest. In that state, with one unpaired electron and 49% of the atoms' spin on one Hf, it has 1 O at 1.92 Å and 3 N at 2.01 to 2.08 Å, where Si had 1 O at 1.61 Å and 3 N at 1.72 Å, and lies 0.4 Å off the site, and one O atom has moved 1.2 Å off its site.", "At a charge of +2 at least one starting structure didn't settle, or rearranged the whole cell, and is left out. Where Hf has a partly filled d or f shell, its levels are less sure, since its starting structures and spins come from semilocal functionals, and a hybrid too can misplace such a shell. That near the conduction-band bottom, and at so high a charge, (−2/−3) may not lie in the gap at all, given the error of the correction for the cell's size.", "In the study in r²SCAN, the last electron at a charge of −3 is bound hardly more deeply, if at all, than one that traps itself in the perfect crystal, which gains perhaps 0.17 eV with its self-interaction avoided. So it may belong or pass to the host, and that charge may not be stable. In our tests on nine oxides of Zn, Cd or main-group metals, DD-RSH-CAM's gap was always wider than the measured one, by 0.7 eV on average. So this gap may be too wide, and levels may lie nearer one edge or both than is given.", "The functionals r²SCAN and DD-RSH-CAM agree that this defect can turn positive (a donor level) or negative (an acceptor level), but not on its charges: in r²SCAN it is stable at a charge of +1, 0 and −2; in DD-RSH-CAM at +1, 0, −2 and −3. A level counts here however deep it is, and needn't dope the crystal. The defect has no settled list of charges in HSE06. Of the levels that can be compared, (+1/0) differs most: r²SCAN and DD-RSH-CAM put it 7% and 12% of the way up their gaps, and differ by 5% of the gap. Levels that aren't settled in HSE06 are left out of this comparison, and the functionals may differ more on those. These results aren't independent: each hybrid starts from r²SCAN's structures and spins and tries no other charge, and r²SCAN takes HSE06's band edges.", "Across a series of dopants on Si's site in this crystal, r²SCAN, HSE06 and DD-RSH-CAM mostly agree on the trend of the levels that all three give as values. Among 9 dopants, 36 pairs of those levels have the same charges and lie at least 5% of the gap apart in some functional, and all three put 34 of these pairs in the same order. That leaves out any level that one of them doesn't settle, on which they may agree less. On whether a dopant can turn positive, negative, both or neither anywhere in the gap, they agree for 6 of the 7 whose stable charges all three give."]}, "run_times": {"this_property": ["Our DFT code, r²SCAN DFPT permittivity and Born charges with their ground state (10 atoms, 72 k-points, further k-points of its own for the field's response): 9 s on 4 vCPUs (AMD EPYC).", "Our DFT code, RPA@r²SCAN dielectric matrix at one q-point with its ground state (10 atoms, 6 k-points, 1,065 empty bands, 150 eV screening cutoff): 17 s on 16 vCPUs (AMD EPYC).", "Our DFT code, DD-RSH-CAM single point (10 atoms, 60 k-points): 16 s on 16 vCPUs (AMD EPYC).", "Our DFT code, DD-RSH-CAM's screened stand-in single point with band energies (10 atoms, 60 k-points, bands at 2 k-points): 23 s on 16 vCPUs (AMD EPYC).", "Our DFT code, r²SCAN single point (10 atoms, 72 k-points): 4 s on 4 vCPUs (AMD EPYC).", "Our DFT code, HSE06 single point with band energies (10 atoms, 60 k-points, bands at 2 k-points): 28 s on 16 vCPUs (AMD EPYC).", "Our DFT code, r²SCAN single point with band energies (10 atoms, 180 k-points, bands at 4 k-points): 5 s on 4 vCPUs (AMD EPYC).", "Our DFT code, r²SCAN DFPT Γ-point phonons, permittivity and Born charges with their ground state (10 atoms, 72 k-points, further k-points of its own for the field's response): 14 s on 16 vCPUs (AMD EPYC).", "pydefect, finite-size charge corrections, 64 runs: 2 to 3 s each on 4 vCPUs, summing to 2.7 min.", "Its runs, timed or not, include those on the perfect crystal, and the semilocal search for the defect's structures."]}}